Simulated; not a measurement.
{"formula": "ScTi3Co4", "space_group": "P4/mmm", "property": "magnetocrystalline anisotropy and orbital moments", "method": {"name": "r²SCAN with spin–orbit coupling, in the projected form, by second variation, summed by tetrahedra, without the spins' canting", "program": "dft", "known_error": "On 20 ferromagnetic metals in our tests, given their measured structures and orders, it had the measured easy direction for 16 and the anisotropy constant within a factor of two for 10, but another order can reverse its sign. r²SCAN has no unique form for spins that can tilt. On 60 random magnets with small cells, in the DFT code but with smearing, older PAW data and coarser k-meshes, the spin–orbit part in its multicollinear form, which we trust less, differed from the projected form's by a median of 21%, and had the other sign for 6."}, "notes": ["The anisotropy is for 0 K, and includes the dipolar energy. We haven't tested the orbital moments against measurements.", "An element's sites are numbered as they come in the structure.", "The remaining notes are on the crystal's structure and ground state.", "r²SCAN puts the magnetic metals Cr, Fe and Co too low in energy beside many of their compounds, so one that has been made can seem unstable, most of all where that element is among its competing phases.", "r²SCAN can give a metal moments that are too large, or that the real one lacks, and can choose the wrong order."], "values": {"anisotropy_constant_MJ_per_m3": -0.034, "anisotropy_energy_meV_per_magnetic_atom": -0.0059, "easy_plane_at_right_angles_to": "c", "direction_is_clear_of_the_k_point_error": true, "field_that_turns_it_out_of_the_plane_T": 0.28, "spin_magnetisation_T": 0.3, "orbital_moments_μB": {"spins along c": {"Sc": -0.008, "Ti1": -0.015, "Ti2": -0.015, "Ti3": -0.013, "Co": 0.043}, "spins along a": {"Sc": -0.008, "Ti1": -0.015, "Ti2": -0.015, "Ti3": -0.014, "Co": 0.044}}}, "structure": {"cell": {"a": 4.278, "c": 6.058}, "sites": [["Sc", "1a", 0, 0, 0], ["Ti", "1b", 0, 0, 0.5], ["Ti", "1c", 0.5, 0.5, 0], ["Ti", "1d", 0.5, 0.5, 0.5], ["Co", "4i", 0, 0.5, 0.261]], "relaxed_in": "r²SCAN", "starting_structure": "a calculated one from the Alexandria database"}, "ground_state": {"method": "r²SCAN", "program": "dft", "energy_above_hull_meV_per_atom": 18, "magnetic_order": "ferromagnetic"}, "notes_on_the_results": {"notes": ["Spin–orbit coupling is added to the collinear state by second variation. In r²SCAN the spin moments within atomic spheres are Sc −0.24, Ti1 −0.42, Ti2 −0.37, Ti3 −0.37, Co 1.37 μB. The magnetic atoms are taken to be those of Co.", "The spins lie in the plane at right angles to c. Along c they cost 0.0059 meV per magnetic atom more, so K = −0.0339 MJ/m³, to within about 0.0017 from the k-points and how they are summed.", "In meV per magnetic atom, the energy along a less that along c is made of −0.0052 from spin–orbit coupling in second variation with smearing, −0.0006 from removing the smearing and −0.0001 from the dipolar fields between the atoms (without a sample's shape). Half the change in each element's spin–orbit energy is Sc −0.0004, Ti +0.0008, Co −0.0055. That splits what two elements cause together equally between them, and would add up to the first part if second order were exact.", "Orbital moments are means over a site's atoms, projected on orthogonalised (Löwdin) atomic orbitals, in second variation, and positive where parallel to the atom's spin.", "As a magnet it has no easy axis, and so no magnetic hardness.", "The dipolar part is summed over the spin density of the run without spin–orbit coupling. It leaves out each atom's field on itself, taking an atom to be all the points that lie nearest to it. With touching spheres as the atoms, it would be −0.0002 meV per magnetic atom, in place of −0.0001.", "In its projected form, r²SCAN sees the spin density only along the direction that is being tested, so a tilt of the spins away from that direction has no exchange field. Symmetry lets the spins cant when they lie along some of these directions. The projected form leaves out the energy of that canting, which can exceed the whole anisotropy, and reverse its sign.", "The finest k-mesh has 3,456 points. The directions' energies are summed on it by tetrahedra, which have no smearing but converge more slowly with the k-mesh. The density, the spin and orbital moments and the elements' shares have a Gaussian smearing of 0.1 eV. The PAW data and the cutoff, of 561 eV, are the defaults of the DFT code."]}, "run_times": {"this_property": ["r²SCAN single point (8 atoms, 432 k-points, spin-polarised): 22 s on 4 vCPUs (Intel Xeon).", "NumPy and SciPy, dipolar sum over the spin density: 4 s on 4 vCPUs (Intel Xeon).", "r²SCAN single point with force-theorem magnetic anisotropy, continued from the converged state (8 atoms, 432 k-points, 3,456-point k-mesh for the non-self-consistent bands, spin-polarised): 3.5 min on 4 vCPUs (Intel Xeon).", "Together these used 16 vCPU-minutes."]}}